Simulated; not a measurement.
{"formula": "Ti4Ta2Si3C3", "space_group": "C2/c", "property": "orbital make-up of the electronic states", "method": {"name": "r²SCAN, with Löwdin's projections of the states", "program": "our DFT code", "known_error": "In our tests on 61 crystals, our DFT code and VASP agreed within 0.05 eV on a centre and 1 point on a share nine times in ten, but another choice of orbitals often changes a share by 10 to 60% of itself, and typically moves a centre by 0.1 eV, or by 0.3 for an early metal's d and 0.7 for a metal's p."}, "notes": ["Our DFT code projects the states on free atoms' orbitals, made orthogonal by Löwdin's method, and our own script averages over energy, so counts and shares are approximate.", "A shell's centre is the mean energy of the middle 80% of its filled states, over all its element's atoms, and its marks are the means around their 10% and 90% points. Its count includes its share of the bonds, so a formally empty shell has one too.", "Energies are from the Fermi level, and states are counted down to −17 eV. A shell may have gaps between its marks, so its centre is a mean and needn't be a level. Weight in a distant band can pull a mark far out, and the centre too.", "Densities of states are of both spins, and are converged to about 5%, except beside narrow peaks and in dips. Those at the Fermi level are averaged over about 0.1 eV, so beside a steep edge they take in its tail.", "The rest of the states lies in shells that aren't named, such as most elements' outer s, or in no orbital, as between the atoms. Most metals' empty p shells aren't projected on, so their neighbours' counts and shares take in part of that weight.", "These states are calculated without spin–orbit coupling, which would split Ta 5d."], "structure": {"cell": {"a": 9.211, "b": 5.319, "c": 13.15, "beta": 103.53}, "sites": [["Ti", "8f", 0.1142, 0.082, 0.0926], ["Ti", "8f", 0.2184, 0.0841, 0.4074], ["Ta", "8f", 0.0519, 0.4159, 0.9037], ["Si", "4e", 0, 0.9336, 0.25], ["Si", "8f", 0.1751, 0.4084, 0.2499], ["C", "4c", 0.25, 0.25, 0], ["C", "8f", 0.0835, 0.2496, 0.5]], "relaxed_in": "r²SCAN", "starting_structure": "a calculated one from the Open Quantum Materials Database"}, "values": {"filled_shells": {"Ti 3d": {"electrons_per_atom": 2.9, "centre_eV": -2.85, "lower_mark_eV": -7.2, "upper_mark_eV": -0.5}, "Ta 5d": {"electrons_per_atom": 4.0, "centre_eV": -3.67, "lower_mark_eV": null, "upper_mark_eV": -0.8}, "Si 3p": {"electrons_per_atom": 2.8, "centre_eV": -3.6, "lower_mark_eV": null, "upper_mark_eV": -1.6}, "C 2p": {"electrons_per_atom": 3.3, "centre_eV": -4.19, "lower_mark_eV": -5.8, "upper_mark_eV": -2.8}}, "states_at_the_fermi_level_per_eV_per_atom": 0.35, "mean_states_per_eV_per_atom_in_ranges_from_the_fermi_level": {"−1.5 to 0 eV": 0.31, "−0.3 to 0 eV": 0.35, "0 to 0.3 eV": 0.35, "0 to 1.5 eV": 0.53}, "shares_at_the_fermi_level_percent": {"Ti 3d": 56, "Ta 5d": 22, "Si 3p": 12, "C 2p": 4, "the rest": 5}, "states_at_the_fermi_level_per_eV_per_atom_of_its_element": {"Ti 3d": 0.59, "Ta 5d": 0.47, "Si 3p": 0.17, "C 2p": 0.054}}, "ground_state": {"method": "r²SCAN", "program": "our DFT code", "energy_above_hull_meV_per_atom": 42, "magnetic_order": "none"}, "notes_on_the_results": {"notes": ["Part of Ta 5d lies far down, among the s bands, which pull its lower mark down to −8.8 eV, so that isn't given as a value.", "Part of Si 3p lies far down, among the s bands, which pull its lower mark down to −7.6 eV, so that isn't given as a value.", "Within 1.5 eV of the Fermi level the density of states, per eV and atom and averaged over about 0.1 eV, is highest (0.73) at +1.25 eV. Within 1.5 eV of the Fermi level it is lowest (0.25) at −1.40 eV."]}, "run_times": {"this_property": ["Our DFT code, r²SCAN single point with density of states (24 atoms, 8×8×8 k-mesh, 15×15×15 k-mesh for the density of states): 4.3 min on 16 vCPUs (AMD EPYC)."]}}